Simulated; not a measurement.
{"formula": "YIrIn2", "space_group": "Cmcm", "property": "plasma frequency and Fermi velocity", "method": {"name": "r²SCAN", "program": "The DFT code and BoltzTraP2 26.3.1", "known_error": "In our tests on 28 metals, its plasma frequencies missed the measured ones by 13% in the median and were mostly too high, most of all in the magnets Fe and FeSn, at 1.7 and 2.6 times the measured."}, "notes": ["BoltzTraP2 interpolated the bands from 1400 irreducible k-points. The sums over the Fermi surface are at 300 K, without spin–orbit coupling. The plasma frequency is Drude's, unscreened. All electrons are taken to have one mean free path λ, which isn't calculated. Correlations that make electrons heavier are left out."], "values": {"plasma_frequency_eV": 4.32, "rms_fermi_velocity_1e5_m_per_s": 5.3, "resistivity_times_mean_free_path_1e-16_ohm_m2": 14.8, "lowest_plasma_frequency_eV": 3.85, "highest_plasma_frequency_eV": 4.69, "resistivity_times_mean_free_path_along_best_axis_1e-16_ohm_m2": 12.5, "resistivity_times_mean_free_path_along_worst_axis_1e-16_ohm_m2": 17.7}, "structure": {"cell": {"a": 4.304, "b": 10.226, "c": 7.94}, "sites": [["Y", "4c", 0, 0.0708, 0.25], ["Ir", "4c", 0, 0.7797, 0.25], ["In", "8f", 0, 0.3566, 0.0505]], "relaxed_in": "r²SCAN", "starting_structure": "a calculated one from the Alexandria database"}, "ground_state": {"method": "r²SCAN", "program": "dft", "energy_above_hull_meV_per_atom": 0, "magnetic_order": "none"}, "notes_on_the_results": {"notes": ["The plasma frequency is 4.69 eV along c, 4.39 along a and 3.85 along b, with a root mean square of 4.32. On their own k-mesh, these sums have 0.56 states per eV and atom at the Fermi level.", "The resistivity times λ is 12.5 × 10⁻¹⁶ Ω m² along c, 15.1 along a and 17.7 along b, with a harmonic mean of 14.8."]}, "run_times": {"this_property": ["r²SCAN single point with band energies (8 atoms, 240 k-points, bands at 90 k-points): 21 s on 4 vCPUs (AMD EPYC).", "r²SCAN single point with band energies, 6 runs (8 atoms, 240 k-points): from 12 s (bands at 228 k-points) to 23 s (bands at 1,400 k-points) on 16 vCPUs (AMD EPYC), summing to 96 s.", "BoltzTraP2, band interpolation and Boltzmann transport, 4 runs (8 atoms, 5 bands): from 4 s (90 irreducible k-points) to 11 s (1,400 irreducible k-points) on 4 vCPUs (AMD EPYC), summing to 27 s.", "Together these used 29 vCPU-minutes."]}}